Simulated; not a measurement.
{"formula": "Ag2CdGeTe3Se", "space_group": "Cm", "property": "infrared spectrum", "method": {"name": "r²SCAN+rVV10, from the harmonic vibrations at Γ and the Born charges, with the response to a field in r²SCAN", "program": "dft", "known_error": "In our tests of r²SCAN on 200 measured infrared and Raman lines of 41 crystals, half of the frequencies were within 1.6% and nine in ten within 7%, soft ones worst, but no intensity was compared with a measurement."}, "notes": ["Those differ slightly, which adds to the error of any difference between the runs, and can by itself fail a check.", "By symmetry, the optical modes are 12A′ + 9A″, seen in both Raman and infrared spectra.", "Only a few kinds of bond are examined in naming a mode's motion, so it may also stretch others.", "The lines are at their harmonic, transverse frequencies. Stability away from Γ wasn't calculated. Intensities are areas, averaged over directions and for a mole of the formula as it's written. A relative one has the largest as 100. Brackets give the direction of the field that is absorbed. Only the main shares of the kinetic energy are given.", "The remaining notes are on the crystal's structure and ground state.", "The ground state's two gaps alone don't show whether spin–orbit coupling has inverted the bands.", "r²SCAN+rVV10 puts Cu's and Ag's filled d levels too high, so such a compound's gap is typically 0.6 to 1.1 eV too narrow, and can close.", "With spin–orbit coupling a gap in r²SCAN+rVV10 is usually too narrow, unless the bands are inverted, so it needn't be nearer the real one than the gap without."], "caution": "Some of these results are doubtful; see the notes after them.", "structure": {"cell": {"a": 8.714, "b": 8.848, "c": 7.561, "beta": 124.39}, "sites": [["Ag", "4b", 0, 0.2339, 0], ["Cd", "2a", 0.5094, 0, 0.4776], ["Ge", "2a", 0.0196, 0, 0.4802], ["Te", "2a", 0.6554, 0, 0.2217], ["Te", "4b", 0.1229, 0.234, 0.7317], ["Se", "2a", 0.1312, 0, 0.2537]], "relaxed_in": "r²SCAN+rVV10", "starting_structure": "a calculated one from the Open Quantum Materials Database"}, "values": {"infrared_active_lines": 21, "strongest_line_cm-1": null}, "ground_state": {"method": "r²SCAN+rVV10", "program": "dft", "energy_above_hull_meV_per_atom": 27, "magnetic_order": "none"}, "notes_on_the_results": {"notes": ["In r²SCAN+rVV10 the least direct gap is only 0.29 eV, under our limit of 0.3 eV, below which the response to a field may not be converged. So the spectrum's numbers are only as calculated, and none but the number of lines counts as a value.", "The second strongest line, at 214 cm⁻¹, is 84% as strong as the strongest, so a small error could make them change places.", "The Born charges, as means over directions and each element's atoms, are 1.16 for Ag, 2.46 for Cd, 2.51 for Ge, −1.64 for Te and −2.36 for Se. A line's dipole needn't follow from the mean Born charges, since their principal values run from 1.79 to 2.82 for Cd, from −2.54 to −0.86 for Te and from −3.52 to −1.59 for Se.", "The highest longitudinal wave lies at 254 cm⁻¹.", "Spin–orbit coupling may invert the bands, and these values, which leave it out, could then be far off."]}, "run_times": {"this_property": ["r²SCAN+rVV10 finite-difference Γ-point phonons with their ground state (8 atoms, 180 k-points): 4.8 min on 16 vCPUs (Intel Xeon).", "r²SCAN DFPT permittivity and Born charges with their ground state (8 atoms, 180 k-points, 10×10×10 k-mesh for the field's response in a reduced basis): 8.8 min on 16 vCPUs (AMD EPYC).", "r²SCAN DFPT permittivity and Born charges with their ground state (8 atoms, 720 k-points, further k-points of its own for the field's response): 4.4 min on 16 vCPUs (AMD EPYC).", "Together these used 4.8 vCPU-hours."]}}